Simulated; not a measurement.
{"material": "amorphous Al₅₇Si₁₉Lu₁₅Ba₉ oxide", "family": "amorphous high-κ oxides", "design": {"base": "Al", "second": "Ba", "second_percent": 9, "third": "Lu", "third_percent": 15, "fourth": "Si", "fourth_percent": 19, "nitrogen": 0}, "nominal_atomic_percent": {"Al": 22.35, "Ba": 3.53, "Lu": 5.88, "O": 60.78, "Si": 7.45}, "method": "One cell of this glass, which learned potentials quenched from the melt and DFT then relaxed. One cell's values scatter about the glass's. Springs kept the hot anions from pairing. So fast a quench leaves more disorder than a real glass has, and the composition may really crystallise or unmix. VASP then calculated the cells in r²SCAN+rVV10 at one k-point, without spin. A cell counts as relaxed if no force is over 0.15 eV/Å. A learned potential proposes how the ions follow a strain or a field, and directions in which it slides are pinned. That can leave one cell's modulus a fifth too high. The moduli are Voigt's averages, an upper bound. Neighbours are counted within 1.32 times the cation's usual distance to its three nearest anions, and their means are over the cations. The mean bond length averages each kind of bond's median. The formation energy is from the elements' crystals and molecules, whose runs had their own cutoff and k-meshes, with no correction. The electrons' responses are plain r²SCAN's. The spectrum is of independent electrons on a finer mesh, with the empty bands raised by HSE06's shift. Tauc's line is fitted where α is 30,000 to 200,000 per cm, and no gap is given where it ends well below the cells' lowest transitions. The index is at 633 nm, from ε∞ in a finite field, with that spectrum's dispersion.", "check_against_measurements": {"summary": "Against measurements on dense films and bulk glasses of oxides and oxynitrides, this method's mean error, and its root-mean-square error in a change, were: density 1% low and 5% (45 cases); Young's modulus 18% low and 21% (29 cases); index 1% high and 3% (34 cases); dielectric constant κ 3% low and 37% (76 cases); Tauc gap 13% low and 23% (31 cases, and 1 with no value). Over amorphous materials of all sorts, they were 1% high and 2% for 50 bond lengths, and 1% high and 13% for 53 coordination numbers. No formation energy or thermal conductivity was compared.", "properties": {"density": {"bar": "met", "least_change_taken_as_resolved": "12%"}, "Young's modulus": {"bar": "missed, with an error in a change of 21% (23% among films), against a bar of 11% and 64% for predicting no change", "least_change_taken_as_resolved": "26%"}, "refractive index": {"bar": "missed, with an error in a change of 4.1% among films, against a bar of 3.5% and 19% for predicting no change", "least_change_taken_as_resolved": "7%"}, "dielectric constant κ": {"bar": "missed, with an error in a change of 37% (45% among films), against a bar of 15% and 90% for predicting no change", "least_change_taken_as_resolved": "57%"}, "Tauc gap": {"bar": "missed, with an error in a change of 23%, against a bar of 9% and 39% for predicting no change", "least_change_taken_as_resolved": "26%"}, "mean bond length": {"bar": "missed, with an error in a change of 2.7% among films, against a bar of 2% and 22% for predicting no change", "least_change_taken_as_resolved": "4%"}, "mean coordination number": {"bar": "missed, with an error in a change of 13% (15% among films), against a bar of 10% and 69% for predicting no change", "least_change_taken_as_resolved": "17%"}}}, "atoms_in_the_cell": {"Al": 22, "Ba": 4, "Lu": 6, "O": 60, "Si": 7}, "density_g_per_cm3": 4.468, "youngs_modulus_gpa": 107.827, "mean_coordination": 5.051, "mean_bond_length_angstrom": 2.074, "formation_energy_ev_per_atom": -3.309, "bulk_modulus_gpa": 94.396, "shear_modulus_gpa": 41.167, "failures": [], "structure_from_the_learned_potential": {"cubic_cell_side_angstrom": 10.808, "positions_angstrom": {"Al": [[4.845, 4.854, 8.849], [4.898, 4.276, 5.915], [0.591, 1.597, 10.169], [6.7, 0.292, 7.227], [2.221, 4.088, 6.904], [4.554, 0.739, 0.855], [5.765, 7.15, 10.794], [6.923, 2.894, 1.787], [7.244, 3.244, 7.609], [3.931, 1.293, 6.05], [10.753, 7.212, 1.089], [4.336, 3.745, 0.662], [0.898, 7.725, 6.161], [2.835, 6.684, 0.827], [7.936, 6.123, 2.051], [8.376, 1.549, 9.907], [1.726, 10.6, 5.285], [8.76, 8.662, 6.167], [10.036, 3.299, 7.892], [9.637, 0.709, 6.264], [9.841, 6.851, 4.095], [7.294, 6.407, 4.955]], "Ba": [[2.223, 2.312, 2.857], [6.604, 9.782, 2.816], [8.581, 6.798, 8.965], [4.571, 7.818, 6.42]], "Lu": [[9.179, 3.394, 4.387], [9.957, 3.851, 1.26], [4.8, 6.016, 3.148], [2.752, 9.029, 3.045], [3.924, 2.097, 8.892], [1.456, 4.829, 9.866]], "O": [[5.467, 4.063, 1.95], [9.268, 0.661, 4.568], [0.694, 4.231, 7.949], [6.391, 0.473, 5.307], [6.936, 6.913, 3.262], [4.478, 7.078, 1.204], [9.986, 2.003, 9.162], [3.163, 4.3, 8.672], [4.637, 0.234, 9.931], [2.095, 7.07, 10.042], [5.723, 4.128, 7.487], [1.314, 3.982, 5.313], [3.533, 2.168, 0.576], [7.281, 2.313, 3.493], [9.237, 8.418, 4.516], [9.58, 6.811, 2.353], [1.598, 7.537, 1.783], [0.836, 0.06, 3.663], [2.066, 7.365, 7.451], [4.326, 7.996, 3.866], [7.315, 6.537, 0.497], [2.899, 10.601, 6.948], [3.148, 0.6, 4.624], [0.331, 0.264, 0.413], [1.8, 1.183, 8.957], [8.838, 5.556, 4.827], [0.5, 0.133, 6.678], [7.424, 1.631, 8.38], [2.783, 5.274, 3.45], [9.392, 10.371, 2.155], [8.612, 10.712, 10.442], [7.337, 7.581, 6.275], [5.412, 6.418, 9.239], [9.859, 2.438, 6.391], [10.557, 5.724, 0.117], [8.433, 10.341, 6.846], [10.218, 2.118, 2.735], [0.674, 6.521, 4.786], [3.807, 8.72, 8.972], [2.963, 2.491, 6.883], [3.488, 5.191, 6.273], [6.077, 1.315, 1.429], [1.776, 8.868, 5.13], [8.567, 4.23, 8.171], [5.831, 5.445, 5.028], [7.397, 2.917, 5.868], [5.25, 3.579, 9.984], [8.206, 2.7, 0.431], [1.306, 9.445, 8.812], [3.013, 4.946, 0.627], [5.156, 1.261, 7.338], [5.961, 8.871, 10.553], [3.865, 10.364, 1.916], [10.167, 7.953, 6.978], [10.068, 8.582, 0.253], [8.162, 4.388, 2.351], [0.196, 4.572, 3.111], [6.032, 9.666, 8.026], [0.855, 3.099, 0.17], [4.946, 2.678, 5.015]], "Si": [[5.153, 9.603, 9.377], [1.627, 10.762, 7.919], [9.81, 10.152, 0.549], [2.296, 8.143, 8.846], [1.348, 5.099, 4.156], [6.474, 2.03, 4.854], [10.143, 0.553, 3.227]]}}, "structure_relaxed_by_dft": {"cubic_cell_side_angstrom": 10.757, "positions_angstrom": {"Al": [[4.833, 4.865, 8.804], [4.845, 4.219, 5.866], [0.609, 1.601, 10.119], [6.671, 0.27, 7.183], [2.198, 4.073, 6.827], [4.538, 0.746, 0.831], [5.735, 7.133, 10.751], [6.896, 2.893, 1.775], [7.192, 3.229, 7.565], [3.922, 1.257, 5.986], [10.692, 7.185, 1.084], [4.32, 3.74, 0.665], [0.891, 7.645, 6.181], [2.803, 6.644, 0.894], [7.897, 6.101, 2.055], [8.331, 1.547, 9.847], [1.713, 10.516, 5.288], [8.722, 8.626, 6.159], [9.985, 3.299, 7.845], [9.587, 0.714, 6.246], [9.805, 6.838, 4.085], [7.26, 6.364, 4.964]], "Ba": [[2.228, 2.272, 2.844], [6.574, 9.697, 2.81], [8.547, 6.779, 8.936], [4.531, 7.784, 6.415]], "Lu": [[9.146, 3.385, 4.355], [9.913, 3.826, 1.235], [4.785, 5.994, 3.163], [2.728, 9.031, 3.067], [3.927, 2.113, 8.821], [1.451, 4.85, 9.791]], "O": [[5.437, 4.06, 1.964], [9.223, 0.636, 4.554], [0.686, 4.243, 7.867], [6.371, 0.428, 5.26], [6.913, 6.887, 3.275], [4.456, 7.047, 1.21], [9.949, 2.001, 9.112], [3.157, 4.319, 8.583], [4.629, 0.26, 9.863], [2.058, 7.067, 10.07], [5.661, 4.089, 7.443], [1.302, 3.912, 5.232], [3.512, 2.17, 0.556], [7.273, 2.288, 3.459], [9.233, 8.412, 4.517], [9.524, 6.806, 2.35], [1.559, 7.5, 1.828], [0.839, 0.01, 3.655], [2.04, 7.279, 7.486], [4.336, 7.995, 3.863], [7.274, 6.512, 0.507], [2.889, 10.543, 6.922], [3.152, 0.506, 4.579], [0.341, 0.26, 0.399], [1.815, 1.201, 8.91], [8.811, 5.543, 4.827], [0.492, 0.14, 6.658], [7.377, 1.623, 8.338], [2.744, 5.267, 3.366], [9.348, 10.294, 2.133], [8.568, 10.661, 10.365], [7.299, 7.554, 6.26], [5.404, 6.43, 9.176], [9.815, 2.436, 6.352], [10.475, 5.708, 0.102], [8.394, 10.293, 6.837], [10.199, 2.083, 2.711], [0.669, 6.469, 4.796], [3.78, 8.688, 8.964], [2.969, 2.487, 6.797], [3.441, 5.177, 6.157], [6.046, 1.325, 1.42], [1.77, 8.785, 5.168], [8.513, 4.218, 8.125], [5.822, 5.382, 5.02], [7.35, 2.883, 5.836], [5.247, 3.603, 9.944], [8.162, 2.694, 0.414], [1.281, 9.408, 8.793], [3.001, 4.925, 0.599], [5.141, 1.234, 7.269], [5.936, 8.857, 10.545], [3.83, 10.323, 1.867], [10.11, 7.894, 6.986], [10.022, 8.534, 0.215], [8.115, 4.372, 2.347], [0.158, 4.576, 3.08], [6.009, 9.596, 7.99], [0.875, 3.103, 0.153], [4.914, 2.633, 4.942]], "Si": [[5.134, 9.562, 9.344], [1.62, 10.716, 7.894], [9.763, 10.099, 0.525], [2.271, 8.109, 8.853], [1.329, 5.073, 4.114], [6.452, 1.989, 4.805], [10.095, 0.52, 3.214]]}}, "run_times": ["melt and quench on the learned potential PET-MAD-S 1.6 (with VASP's single points, to correct its pressure), 6 runs (97 to 100 atoms): 5,045 to 8,694 s each on 4 vCPUs (AMD EPYC).", "r²SCAN+rVV10 relaxation in VASP, 6 runs (97 to 100 atoms): 695 to 1,585 s each on 16 vCPUs (AMD EPYC, Intel Xeon).", "r²SCAN response to a field in VASP, 4 runs (99 to 100 atoms): 1,557 to 2,490 s each on 16 vCPUs (AMD EPYC).", "r²SCAN+rVV10 force constants in VASP, 4 runs (99 to 100 atoms): 661 to 1,089 s each on 16 vCPUs (AMD EPYC, Intel Xeon).", "r²SCAN+rVV10 elastic constants in VASP, 6 runs (97 to 100 atoms): 758 to 1,452 s each on 16 vCPUs (AMD EPYC, Intel Xeon).", "HSE06 levels in VASP, 4 runs (99 to 100 atoms): 201 to 259 s each on 16 vCPUs (AMD EPYC, Intel Xeon).", "r²SCAN optical spectrum in VASP, 4 runs (99 to 100 atoms): 340 to 765 s each on 16 vCPUs (AMD EPYC, Intel Xeon)."]}